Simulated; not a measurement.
{"formula": "C36H20N10O10Pb2", "space_group": "P-1", "property": "spin–orbit splittings at the band edges", "method": {"name": "r²SCAN with spin–orbit coupling", "program": "dft", "known_error": "In our tests on 11 semiconductors with no atom heavier than tellurium, r²SCAN's split-off energies were typically 5% under the measured ones (in Carrier and Wei, arXiv:cond-mat/0403409), while its gaps are usually too narrow, and its spin splittings have had only one test against measurement (Sakano et al., arXiv:1205.3005)."}, "notes": ["The bands, and so the gap, were made self-consistent with spin–orbit coupling, with no atom moved.", "The crystal has an inversion, which with time reversal keeps every level twofold, so no band's spins are split.", "Coordinates of k are in the reciprocal axes of the conventional cell.", "The remaining notes are on the crystal's structure and ground state.", "The gap in r²SCAN+rVV10 is typically 20 to 30% too narrow, by our tests."], "values": {"r²SCAN_gap_without_the_coupling_eV": 2.71, "r²SCAN_gap_with_the_coupling_eV": 2.69, "valence_top_at": "zone-boundary point k = (0, 0.5, −0.5)", "conduction_bottom_at": "zone-boundary point k = (0, 0.5, −0.5)", "valence_spin_splitting_meV": 0, "valence_spin_splitting_coefficient_α_eV_Å": 0, "conduction_spin_splitting_meV": 0, "conduction_spin_splitting_coefficient_α_eV_Å": 0}, "structure": {"cell": {"a": 8.071, "b": 9.256, "c": 10.881, "alpha": 98.04, "beta": 92.58, "gamma": 95.99}, "sites": [["Pb", "2i", 0.2262, 0.4214, 0.4277], ["C", "2i", 0.0095, 0.8418, 0.79], ["C", "2i", 0.0108, 0.1474, 0.8803], ["C", "2i", 0.0682, 0.8675, 0.4765], ["C", "2i", 0.0951, 0.1222, 0.5675], ["C", "2i", 0.1324, 0.6265, 0.7728], ["C", "2i", 0.1373, 0.9346, 0.1849], ["C", "2i", 0.1374, 0.0847, 0.231], ["C", "2i", 0.1399, 0.724, 0.4568], ["C", "2i", 0.144, 0.3605, 0.9848], ["C", "2i", 0.1502, 0.9199, 0.8597], ["C", "2i", 0.1522, 0.0753, 0.9031], ["C", "2i", 0.1626, -0.0097, 0.5433], ["C", "2i", 0.2719, 0.6942, 0.8472], ["C", "2i", 0.2844, 0.8699, 0.2016], ["C", "2i", 0.2837, 0.8425, 0.8885], ["C", "2i", 0.2847, 0.2884, 0.0066], ["C", "2i", 0.4106, 0.1019, 0.3077], ["C", "2i", 0.4221, 0.9545, 0.2628], ["O", "2i", 0.0367, 0.611, 0.416], ["O", "2i", 0.2906, 0.717, 0.4831], ["O", "2i", 0.3297, 0.5296, 0.2427], ["O", "2i", 0.4215, 0.3626, 0.7747], ["O", "2i", 0.4638, 0.5079, 0.6357], ["N", "2i", 0.0048, 0.6978, 0.7442], ["N", "2i", 0.0084, 0.2912, 0.9218], ["N", "2i", 0.2727, 0.1653, 0.2915], ["N", "2i", 0.29, 0.1479, 0.9668], ["N", "2i", 0.4838, 0.5553, 0.277], ["H", "2i", 0.1227, 0.5109, 0.7356], ["H", "2i", 0.1435, 0.476, 0.0212], ["H", "2i", 0.1668, 0.217, 0.6225], ["H", "2i", 0.289, 0.9796, 0.5755], ["H", "2i", 0.2876, 0.7546, 0.1676], ["H", "2i", 0.3684, 0.6282, 0.8703], ["H", "2i", 0.3921, 0.8996, 0.9438], ["H", "2i", 0.3938, 0.3491, 0.0582], ["H", "2i", 0.4629, 0.0937, 0.7246], ["H", "2i", 0.5154, 0.1714, 0.359]], "relaxed_in": "r²SCAN+rVV10", "starting_structure": "a measured one from the Crystallography Open Database"}, "ground_state": {"method": "r²SCAN+rVV10", "program": "dft", "energy_above_hull_meV_per_atom": 303, "magnetic_order": "none"}, "notes_on_the_results": {"notes": ["Without the coupling, neither edge is a threefold level that lies clear of the other bands, so no split-off energy is given."]}, "run_times": {"this_property": ["r²SCAN single point, 2 runs (78 atoms): 9 s (12 k-points) and 33 s (60 k-points) on 16 vCPUs (AMD EPYC).", "r²SCAN single point with band energies, 3 runs (78 atoms, 12 k-points): from 14 s (bands at 15 k-points) to 48 s (bands at 95 k-points) on 16 vCPUs (AMD EPYC), summing to 85 s.", "r²SCAN+SOC single point with band energies (78 atoms, 12 k-points, with a search for the band edges over many further k-points): 50 s on 16 vCPUs (AMD EPYC).", "Together these used 47 vCPU-minutes."]}}